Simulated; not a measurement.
{"formula": "HfPd14In", "space_group": "P4/mmm", "property": "orbital make-up of the electronic states", "method": {"name": "r²SCAN, with Löwdin's projections of the states", "program": "our DFT code", "known_error": "In our tests on 61 crystals, our DFT code and VASP agreed within 0.05 eV on a centre and 1 point on a share nine times in ten, but another choice of orbitals often changes a share by 10 to 60% of itself, and typically moves a centre by 0.1 eV, or by 0.3 for an early metal's d and 0.7 for a metal's p."}, "notes": ["Our DFT code projects the states on free atoms' orbitals, made orthogonal by Löwdin's method, and our own script averages over energy, so counts and shares are approximate.", "A shell's centre is the mean energy of the middle 80% of its filled states, over all its element's atoms, and its marks are the means around their 10% and 90% points. Its count includes its share of the bonds, so a formally empty shell has one too.", "Energies are from the Fermi level, and states are counted down to −12 eV, or −17 for Hf 5d, In 5s and In 5p. A shell may have gaps between its marks, so its centre is a mean and needn't be a level. Weight in a distant band can pull a mark far out, and the centre too.", "Densities of states are of both spins, and are converged to about 5%, except beside narrow peaks and in dips. Those at the Fermi level are averaged over about 0.1 eV, so beside a steep edge they take in its tail.", "The rest of the states lies in shells that aren't named, such as most elements' outer s, or in no orbital, as between the atoms. Most metals' empty p shells aren't projected on, so their neighbours' counts and shares take in part of that weight.", "These states are calculated without spin–orbit coupling, which would split Hf 5d and In 5p."], "structure": {"cell": {"a": 5.619, "c": 7.818}, "sites": [["Hf", "1a", 0, 0, 0], ["Pd", "1b", 0, 0, 0.5], ["Pd", "1d", 0.5, 0.5, 0.5], ["Pd", "2e", 0, 0.5, 0.5], ["Pd", "2f", 0, 0.5, 0], ["Pd", "8r", 0.2478, 0.2478, 0.2499], ["In", "1c", 0.5, 0.5, 0]], "relaxed_in": "r²SCAN", "starting_structure": "a calculated one from the Alexandria database"}, "values": {"filled_shells": {"Hf 5d": {"electrons_per_atom": 2.6, "centre_eV": -3.32, "lower_mark_eV": -5.0, "upper_mark_eV": -1.0}, "Pd 4d": {"electrons_per_atom": 9.3, "centre_eV": -2.59, "lower_mark_eV": -4.6, "upper_mark_eV": -0.6}, "In 5s": {"electrons_per_atom": 1.1, "centre_eV": -6.55, "lower_mark_eV": -7.8, "upper_mark_eV": -1.7}, "In 5p": {"electrons_per_atom": 2.0, "centre_eV": -3.82, "lower_mark_eV": -5.5, "upper_mark_eV": -1.3}}, "states_at_the_fermi_level_per_eV_per_atom": 0.84, "mean_states_per_eV_per_atom_in_ranges_from_the_fermi_level": {"−1.5 to 0 eV": 1.54, "−0.3 to 0 eV": 1.22, "0 to 0.3 eV": 0.6, "0 to 1.5 eV": 0.36}, "shares_at_the_fermi_level_percent": {"Pd 4d": 86, "In 5p": 2, "Hf 5d": 2, "In 5s": 1, "the rest": 10}, "states_at_the_fermi_level_per_eV_per_atom_of_its_element": {"Hf 5d": 0.21, "Pd 4d": 0.82, "In 5s": 0.086, "In 5p": 0.28}}, "ground_state": {"method": "r²SCAN", "program": "our DFT code", "energy_above_hull_meV_per_atom": 28, "magnetic_order": "none"}, "notes_on_the_results": {"notes": ["Within 1.5 eV of the Fermi level the density of states, per eV and atom and averaged over about 0.1 eV, is highest (2.10) at the lower end of that range. Within 1.5 eV of the Fermi level it is lowest (0.20) at the upper end of that range."]}, "run_times": {"this_property": ["Our DFT code, r²SCAN single point with density of states (16 atoms, 245 k-points, 1,296-point k-mesh for the density of states): 38 s on 16 vCPUs (Intel Xeon)."]}}